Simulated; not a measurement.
{"material": "PdSbTe", "space_group": "P2_13 (198)", "method": "Plane-wave PAW DFT in our DFT code, on a perfect, fully ordered crystal, which may really be disordered, or stable only at another pressure or temperature. The main method, r²SCAN, relaxed it at 0 K within its space group, and searched its primitive cell for a lower electronic or magnetic state. Its Fermi surface is in r²SCAN, PBEsol, LAK (the meta-GGA of Lebeda, Aschebrock and Kümmel), HSE06 and r²SCAN with spin–orbit coupling, all from that structure and any moments, with no further search. Spin–orbit coupling is left out unless it's named. The interpolated bands were cut into sheets at a row of energies, for a thermal mean at 295 K, and Chambers's formula was summed over the electrons' semiclassical orbits on them, without magnetic breakdown. Except in any section on phonons, the scattering isn't calculated. Every state is assumed to have either the same mean free path λ or the same relaxation time, whose size then cancels from the weak-field Hall coefficient.", "definitions": "The Hall tensor R is that of E = (R B) × J, and is negative for electrons. Its mean is a third of its trace. The Hall density is 1/|eR|, from that mean, and counts the carriers only for a single round pocket. ρλ is the resistivity times an equal path, and its mean is that of the mean conductivity. The Hall mobility is the size of the mean R over the mean resistivity, so in an anisotropic metal it mixes directions. It's left out where the anisotropy is extreme, or puts it above the mobility for every choice of axes. The ballistic conductance is per area of the named plane. x lies along a, y in the plane of a and b, and z at right angles to both.", "tests": "Our tests, as shares of a Hall tensor's largest component (or of 0.5e-10 m³/C, if that is more), for assumed scattering: in the main method, finer meshes and sheets moved about 4,000 metals' tensors at 0 K by a median 0.3%, about one in 100 by over 10%, and the worst by 56%. Our own sum over the triangles stands in for the orbits where the usual sheets failed, where ρλ differs over tenfold between directions, or where the tensors at 0 and 295 K lie very far apart. In PBEsol, VASP with BoltzTraP2 repeated 131 cells of up to 8 atoms within a median 2.5% for equal paths and 5% for equal times, though a tenth were over about 20% off, and the worst 73%. The finer settings moved the mean transverse magnetoresistance at 100 T nm by a median 0.3% of itself and up to 20%, where it's over 0.001%. HSE06's k-mesh is twice as coarse as the others', and neither it nor the phonons' meshes were tested.", "lab_check": "Our Hall coefficients missed their lab check, which was fixed beforehand for equal paths. In 15 nonmagnetic compounds at room temperature, two of them silicides and none an aluminide, the main method's differed from the measured ones by a median 59%, with one sign wrong, and 5 of 14 elements' signs were wrong too. For equal times the compounds' differed by 57%, with no sign wrong. With the phonons' own scattering they differed by 39%, with no sign wrong, in the 14 that gave a value. Most of the measurements are of films or were read off figures, and three doubtful ones were left out. Other studies of three of our worst misses, which we looked for only afterwards, differ from those used by up to tenfold and lie nearer to ours, so these figures may overstate our errors up to twofold.", "series": ["Crystals in P2_13 with 4 Pd, 4 Sb and 4 X in the primitive cell: Hall coefficients"], "doubts": ["Some of these results are doubtful; see the notes after them."], "with_the_phonons'_scattering": "Its phonons weren't calculated, so its stability is unchecked too.", "Hall_coefficient_at_295_K_for_assumed_scattering_1e-10_m3_C": {"r²SCAN": {"equal_mean_free_paths": 0.876, "equal_relaxation_times": -2.28}, "PBEsol": {"equal_mean_free_paths": 0.509, "equal_relaxation_times": -1.75}, "LAK": {"equal_mean_free_paths": 1.06, "equal_relaxation_times": -2.46}, "HSE06": {"equal_mean_free_paths": 1.05, "equal_relaxation_times": -2.11}, "r²SCAN with spin–orbit coupling": {"equal_mean_free_paths": 0.903, "equal_relaxation_times": -2.46}}, "its_mean_for_equal_paths": {"sign": "All 5 methods with a value have it positive, though they share that assumption.", "range_across_methods_1e-10_m3_C": 0.551, "as_percent_of_their_mean_size": 63.0, "equal_times_give_the_opposite_sign_in": ["r²SCAN", "PBEsol", "LAK", "HSE06", "r²SCAN with spin–orbit coupling"]}, "by_band_in_r²SCAN_for_equal_paths": {"about": "The bands near the Fermi level, upwards in energy, but for those with next to no part. Two that a screw axis sticks together on a face of the zone count as one.", "bands": [{"percent_of_the_conductivity": 62.0, "part_of_the_mean_Hall_coefficient_1e-10_m3_C": 5.5}, {"percent_of_the_conductivity": 38.0, "part_of_the_mean_Hall_coefficient_1e-10_m3_C": -4.63}]}, "magnetoresistance": {"about": "The rise of the resistivity in a field, in % and to no finer than 0.001, for equal paths. It depends only on the field times the path. A mean is over fields and currents along x, y and z. These values have no lab check.", "transverse_mean": {"r²SCAN": {"100 T nm": 1.3, "1000 T nm": 47.0}, "PBEsol": {"100 T nm": 1.4, "1000 T nm": 48.0}, "LAK": {"100 T nm": 1.3, "1000 T nm": 47.0}, "HSE06": {"100 T nm": 1.3, "1000 T nm": 48.0}, "r²SCAN with spin–orbit coupling": {"100 T nm": 1.9, "1000 T nm": 56.0}}, "longitudinal_mean": {"r²SCAN": {"100 T nm": 0.81, "1000 T nm": 32.0}, "PBEsol": {"100 T nm": 0.83, "1000 T nm": 31.0}, "LAK": {"100 T nm": 0.81, "1000 T nm": 32.0}, "HSE06": {"100 T nm": 0.85, "1000 T nm": 33.0}, "r²SCAN with spin–orbit coupling": {"100 T nm": 0.86, "1000 T nm": 23.0}}}, "Fermi_surface": {"r²SCAN": {"rho_lambda_1e-16_ohm_m2": 20.4, "mean_speed_1e5_m_s": 5.68, "ballistic_conductance_1e15_S_m2": {"(001)": 0.39, "(110)": 0.354, "(111)": 0.361}}, "PBEsol": {"rho_lambda_1e-16_ohm_m2": 19.8, "mean_speed_1e5_m_s": 5.64, "ballistic_conductance_1e15_S_m2": {"(001)": 0.4, "(110)": 0.365, "(111)": 0.37}}, "LAK": {"rho_lambda_1e-16_ohm_m2": 20.6, "mean_speed_1e5_m_s": 5.65, "ballistic_conductance_1e15_S_m2": {"(001)": 0.386, "(110)": 0.35, "(111)": 0.357}}, "HSE06": {"rho_lambda_1e-16_ohm_m2": 20.6, "mean_speed_1e5_m_s": 6.38, "ballistic_conductance_1e15_S_m2": {"(001)": 0.385, "(110)": 0.35, "(111)": 0.357}}, "r²SCAN with spin–orbit coupling": {"rho_lambda_1e-16_ohm_m2": 20.9, "mean_speed_1e5_m_s": 5.46, "ballistic_conductance_1e15_S_m2": {"(001)": 0.379, "(110)": 0.347, "(111)": 0.352}}}, "at_0_K": {"Hall_coefficient_1e-10_m3_C": {"r²SCAN": {"equal_mean_free_paths": 0.867, "equal_relaxation_times": -2.12}}, "largest_change_of_a_component_with_finer_meshes_and_sheets_in_r²SCAN": {"equal_mean_free_paths": {"1e-10_m3_C": 0.003, "percent_of_the_largest_component": 0.3}, "equal_relaxation_times": {"1e-10_m3_C": 0.007, "percent_of_the_largest_component": 0.3}}}, "copper_calculated_likewise": {"Hall_coefficient_at_295_K_1e-10_m3_C": {"with_the_phonons'_scattering": {"r²SCAN": -0.399, "PBEsol": -0.389, "RPBE": -0.477}, "equal_mean_free_paths": {"r²SCAN": -0.357, "PBEsol": -0.358, "LAK": -0.35, "HSE06": -0.375}, "equal_relaxation_times": {"r²SCAN": -0.452, "PBEsol": -0.453, "LAK": -0.444, "HSE06": -0.472}}, "transverse_magnetoresistance_at_100_T_nm_percent": {"r²SCAN": 0.027, "PBEsol": 0.027, "LAK": 0.027, "HSE06": 0.028}}, "structure_in_r²SCAN": {"conventional_cell": {"lengths_A": [6.6106, 6.6106, 6.6106], "angles_deg": [90.0, 90.0, 90.0]}, "primitive_vectors_A": [[6.6106, 0.0, 0.0], [0.0, 6.6106, 0.0], [0.0, 0.0, 6.6106]], "fractional_sites": [["Pd", 0.2451, 0.2451, 0.2451], ["Pd", 0.2549, 0.7549, 0.7451], ["Pd", 0.7549, 0.7451, 0.2549], ["Pd", 0.7451, 0.2549, 0.7549], ["Sb", 0.6242, 0.6242, 0.6242], ["Sb", 0.8758, 0.3758, 0.1242], ["Sb", 0.3758, 0.1242, 0.8758], ["Sb", 0.1242, 0.8758, 0.3758], ["Te", 0.8753, 0.8753, 0.8753], ["Te", 0.6247, 0.1247, 0.3753], ["Te", 0.1247, 0.3753, 0.6247], ["Te", 0.3753, 0.6247, 0.1247]]}, "notes_on_the_results": {"doubts": ["In HSE06 the program warned of a possible lower state, with a gap or unpaired spins, though true metals can get that warning too. None was searched for.", "The mean Hall coefficient's sign depends on the scattering: r²SCAN's for equal paths is the opposite of that for equal times, and so may be wrong.", "In r²SCAN its bands' parts of the mean Hall coefficient for equal paths nearly cancel, so unequal scattering could change even its sign."]}, "run_times": ["r²SCAN relaxation of the crystal, with a search for lower electronic states, in our DFT code (12 atoms): 121 s on 32 vCPUs (Intel Xeon).", "r²SCAN Fermi sheets at 295 K, with their orbits in a magnetic field, in our DFT code (12 atoms): 44 s on 16 vCPUs (AMD EPYC).", "r²SCAN Fermi sheets at 0 K, with their orbits in a magnetic field, in our DFT code, 2 runs (12 atoms): 18 to 36 s each on 16 vCPUs (AMD EPYC).", "PBEsol Fermi sheets at 295 K, with their orbits in a magnetic field, in our DFT code (12 atoms): 58 s on 16 vCPUs (Intel Xeon).", "LAK Fermi sheets at 295 K, with their orbits in a magnetic field, in our DFT code (12 atoms): 44 s on 16 vCPUs (AMD EPYC).", "HSE06 Fermi sheets at 295 K, with their orbits in a magnetic field, in our DFT code (12 atoms): 79 s on 16 vCPUs (AMD EPYC).", "r²SCAN with spin–orbit coupling Fermi sheets at 295 K, with their orbits in a magnetic field, in our DFT code (12 atoms): 315 s on 16 vCPUs (Intel Xeon)."]}